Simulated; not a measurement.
{"formula": "GdOF", "space_group": "R-3m", "property": "lattice thermal conductivity", "of": {"temperature_K": 600}, "method": {"name": "the phonons' Boltzmann equation with three-phonon, four-phonon and isotope scattering but none by spins, and wave-like tunnelling between branches, on forces from r²SCAN", "program": "The DFT code, phono3py 4.13 and FourPhonon 1.3, with our own scripts for the force constants", "known_error": "In our test of r²SCAN near 300 K on 7 crystals with such strongly damped phonons, it was typically a factor of 1.4 from the measured value, and mostly too low. None of those was a metal or a magnet, or held hydrogen."}, "notes": ["The crystal is taken as perfectly ordered, and any mixing of its elements on one kind of site, as in a solid solution, would usually lower the conductivity, and greatly if their masses differ widely.", "The conductivity is a mean over directions, for the perfect lattice as it is at 0 K, whether or not that survives to this temperature.", "The force constants were fitted to the forces in 124 randomly displaced supercells, with Born charges found by perturbation theory with PBEsol, on the crystal as relaxed in that.", "The forces are those of the antiferromagnetic state that was calculated, at 0 K. Heat that the spins carry is left out, and so is their scattering of phonons. That scattering would lower the lattice's part, above all where the spins are disordered. In our test at 300 K, MnF₂, MnO and MnTe, and NiO and Fe₂O₃ with a U, came out at 0.7 to 1.4 times their measured conductivities, but Cr₂O₃ at 3.4 times.", "The strongest bonds set the cubic forces' share, which says little of a loosely held atom.", "The carriers' medians are weighted by the heat that each mode carries, and that of the free path needn't be the product of the other two. These medians follow whichever modes still carry the heat, so more scattering can raise them.", "Branches are counted from the lowest at each wavevector.", "The phonons' mesh has 2,025 wavevectors, and a listed mode's share of the heat is that of all its equivalent wavevectors together. The modes nearest Γ also stand for the longer waves that the mesh misses, so their shares, and those of the lowest frequencies, depend on the mesh.", "Tunnelling between branches is in the conductivity, and is left out of the shares of the heat and of the medians.", "The heat capacity and the diffusivity too are the vibrations' alone.", "Wavevectors q are in the reciprocal axes of the conventional cell.", "The remaining notes are on the crystal's structure and ground state.", "The gap in r²SCAN is typically 20 to 30% too narrow, by our tests.", "r²SCAN can choose the wrong magnetic order, or give one to a crystal that really has none."], "caution": "Some of these results are doubtful; see the notes after them.", "structure": {"cell": {"a": 3.861, "c": 19.27}, "sites": [["Gd", "6c", 0, 0, 0.2415], ["O", "6c", 0, 0, 0.1218], ["F", "6c", 0, 0, 0.3699]], "relaxed_in": "r²SCAN", "starting_structure": "a calculated one from the Materials Project"}, "values": {"conductivity_W_per_m_K": 3.4, "conductivity_by_axis_W_per_m_K": {"a": 3.9, "b": 3.9, "c": 2.5}, "isotopically_pure_conductivity_W_per_m_K": 3.4, "conductivity_in_100_nm_grains_W_per_m_K": 2.8, "conductivity_by_axis_within_one_100_nm_grain_W_per_m_K": {"a": 3.1, "b": 3.1, "c": 2.1}, "frequency_below_which_heat_is_carried_in_100_nm_grains_cm-1": {"50%": 85, "90%": 250}, "percent_of_heat_by_the_lowest_three_branches_in_100_nm_grains": 64, "lattice_thermal_diffusivity_mm2_per_s": 1.2, "isochoric_heat_capacity_MJ_per_m3_K": 2.87, "heat_carriers": {"median_free_path_nm": 10, "median_speed_km_per_s": 2.7, "median_lifetime_ps": 3.8, "percent_of_heat_capacity_that_carries_half_the_heat": 1.3}, "frequency_below_which_heat_is_carried_cm-1": {"50%": 69, "90%": 201}, "percent_of_heat_by_frequency_cm-1": {"0 to 50": 39, "50 to 100": 27, "100 to 150": 18, "150 to 200": 7, "200 to 250": 2, "250 to 300": 2, "300 to 350": 2, "over 350": 4}, "percent_of_heat_by_branch": {"1": 22, "2": 25, "3": 24, "4": 7, "5": 8, "6": 2, "7 to 18": 11}, "modes_that_carry_the_most_heat": [{"branch": 3, "at": "q = (1/15, 0, 0)", "equivalent_wavevectors": 6, "frequency_cm-1": 36, "speed_km_per_s": 5.4, "lifetime_ps": 26, "percent_of_heat": 6.9}, {"branch": 1, "at": "q = (1/15, 0, 0)", "equivalent_wavevectors": 6, "frequency_cm-1": 19, "speed_km_per_s": 2.9, "lifetime_ps": 49, "percent_of_heat": 3.8}, {"branch": 2, "at": "q = (1/15, 0, 0)", "equivalent_wavevectors": 6, "frequency_cm-1": 20, "speed_km_per_s": 3.1, "lifetime_ps": 31, "percent_of_heat": 2.7}, {"branch": 3, "at": "q = (1/15, 0, 1/3)", "equivalent_wavevectors": 6, "frequency_cm-1": 50, "speed_km_per_s": 5.4, "lifetime_ps": 12, "percent_of_heat": 2.5}, {"branch": 2, "at": "q = (0, 1/15, 1/3)", "equivalent_wavevectors": 6, "frequency_cm-1": 29, "speed_km_per_s": 3.1, "lifetime_ps": 24, "percent_of_heat": 1.8}, {"branch": 1, "at": "q = (0, 1/15, 1/3)", "equivalent_wavevectors": 6, "frequency_cm-1": 25, "speed_km_per_s": 2.9, "lifetime_ps": 25, "percent_of_heat": 1.7}, {"branch": 3, "at": "q = (0, 1/15, 1/3)", "equivalent_wavevectors": 6, "frequency_cm-1": 46, "speed_km_per_s": 5.0, "lifetime_ps": 8.4, "percent_of_heat": 1.6}, {"branch": 3, "at": "q = (1/15, 1/15, 0)", "equivalent_wavevectors": 6, "frequency_cm-1": 62, "speed_km_per_s": 5.1, "lifetime_ps": 8.4, "percent_of_heat": 1.5}], "heat_capacity_weighted_anharmonic_linewidth_percent_of_frequency": 5.7, "cubic_forces_at_classical_thermal_displacements_percent_of_harmonic": 21, "four_phonon_percent_of_heat_carrying_phonons_scattering": 9, "tunnelling_percent_of_conductivity": 12}, "ground_state": {"method": "r²SCAN", "program": "dft", "energy_above_hull_meV_per_atom": 0, "magnetic_order": "antiferromagnetic"}, "notes_on_the_results": {"notes": ["The conductivity would be 9% higher without four-phonon scattering, and unchanged in the relaxation-time approximation.", "Our own correction for the longest sound waves, which phono3py's mesh samples poorly, gives 10% of the conductivity.", "The grains' walls are taken to scatter every phonon. The conductivity in grains includes 0.43 W/(m K) of tunnelling, which was calculated again with the walls' scattering added to the modes' widths. The values by axis within one grain include tunnelling.", "Tunnelling isn't calculated again for the mean values without four-phonon scattering and with one isotope of each element, but is held at 0.43 W/(m K).", "By the fitted force constants, the lowest optical mode at Γ is 101 cm⁻¹, moving the atoms mostly perpendicular to c, with 97% of its kinetic energy on Gd; and the lowest mode of the waves that double the cell, at q = (0, 0, 3/2), is 55 cm⁻¹, moving the atoms mostly perpendicular to c, with 91% of its kinetic energy on Gd. A mode can be low because its atoms are heavy, so these shares needn't show which atom is held most loosely.", "At 600 K its phonons are strongly damped. Heat then also shifts their frequencies, which is left out, and can change the value by a third or more.", "A separate calculation of its harmonic spectrum, by frozen waves, found no imaginary mode at its own wavevectors."]}, "run_times": {"this_property": ["Drawing of randomly displaced supercells: 1 s on 4 vCPUs (Intel Xeon).", "r²SCAN single point, 120 runs (spin-polarised): from 12 s (18 atoms, 2×2×2 k-mesh) to 39 s (24 atoms, 16 k-points) on 4 vCPUs (AMD EPYC), summing to 54 min.", "r²SCAN single point, 8 runs (30 atoms, spin-polarised): from 17 s (15 k-points) to 20 s (16 k-points) on 16 vCPUs (AMD EPYC), summing to 2.5 min.", "PBEsol single point, 2 runs (6 atoms, spin-polarised): 7 s (108 k-points) and 16 s (500 k-points) on 4 vCPUs (AMD EPYC).", "PBEsol relaxation (6 atoms, 108 k-points, spin-polarised, 6 steps): 11 s on 4 vCPUs (AMD EPYC).", "PBEsol single point with band energies, 2 runs (6 atoms, 500 k-points, spin-polarised): 13 s (bands at 14 k-points) and 21 s (bands at 90 k-points) on 4 vCPUs (AMD EPYC).", "PBEsol DFPT permittivity and Born charges with their ground state (6 atoms, 108 k-points, spin-polarised): 49 s on 4 vCPUs (AMD EPYC).", "phono3py and FourPhonon, phonon Boltzmann transport with three-phonon scattering and randomly sampled four-phonon processes, after a fit of force constants to given forces (6 atoms, 2,025 three-phonon q-points): 2.3 min on 16 vCPUs (Intel Xeon).", "Together these used 5.0 vCPU-hours."]}}